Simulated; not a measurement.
{"formula": "K2PdBr4", "space_group": "P4/mmm", "property": "surface energy and band edges", "of": {"face": "(1 1 1)", "termination": "Br, with K2PdBr2 at 1.54 Å beneath it as cut"}, "method": {"name": "r²SCAN+rVV10 on a slab, with HSE06 for the band edges that are marked so", "program": "dft", "known_error": "In our tests on ten faces, ionisation energies were on average 0.4 eV off in HSE06 and 0.8 in r²SCAN, and up to 1.1 and 1.7 too low (MgO), and seven faces' affinities 0.3 and 0.4 eV off on average, and up to 0.9 and 1.2; the surface energy is untested."}, "notes": ["The cut parts a slightly buckled plane of atoms, and a face that ends in the whole plane can have very different values.", "The cut breaks 11.5 K–Br (3.35 Å) bonds per nm², for the two new faces together.", "The slab is bare and stoichiometric. A learned potential (PET-OMat) chose its cut and starting positions, from which r²SCAN+rVV10 relaxed it, with its middle held. A reconstruction may have been missed.", "The remaining notes are on the crystal's structure and ground state.", "In our tests on compounds of Rh, Ir, Pd, Pt or Au with oxygen or a halogen, the gap in r²SCAN+rVV10 was typically 30 to 50% narrower than HSE06's, which may itself be too wide."], "structure": {"cell": {"a": 7.362, "c": 4.205}, "sites": [["K", "2e", 0, 0.5, 0.5], ["Pd", "1a", 0, 0, 0], ["Br", "4j", 0.2358, 0.2358, 0]], "relaxed_in": "r²SCAN+rVV10", "starting_structure": "a measured one from the Crystallography Open Database", "slab": {"atoms": 42, "thickness_A": 19.6, "surface_cell": {"a": 8.48, "b": 8.48, "gamma": 75.8}}}, "values": {"surface_energy_J_per_m2": 0.21, "ionisation_energy_eV": 6.17, "electron_affinity_eV": 4.83, "ionisation_energy_hse06_eV": 6.91, "electron_affinity_hse06_eV": 4.42, "gap_at_face_eV": 1.34, "tensile_surface_stress_averaged_over_directions_N_per_m": 0.1, "outer_atoms_move_out_from_slab_middle_A": {"Br": -0.02}}, "ground_state": {"method": "r²SCAN+rVV10", "program": "dft", "energy_above_hull_meV_per_atom": 0, "magnetic_order": "none"}, "run_times": {"this_property": ["The learned potential PET-OMat, first guess at the structure, which DFT may not use (7 atoms): 9 s on 4 vCPUs (AMD EPYC).", "The learned potential PET-OMat, screening and relaxations of candidate slabs, 3 runs (at most 128 atoms): from 43 s (1 face) to 4.4 min (11 faces) on 16 vCPUs (AMD EPYC), summing to 6.0 min.", "r²SCAN+rVV10 relaxation in a fixed cell, 6 runs (cell with vacuum): from 11 s (28 atoms, 4 k-points, 4 steps) to 27 s (42 atoms, 4 k-points, 4 steps) on 16 vCPUs (AMD EPYC), summing to 2.0 min.", "r²SCAN+rVV10 single point, 7 runs (cell with vacuum): from 13 s (28 atoms, 9 k-points) to 33 s (56 atoms, 6 k-points) on 16 vCPUs, summing to 2.5 min.", "r²SCAN+rVV10 single point, 5 runs: from 8 s (7 atoms, 72 k-points) to 33 s (28 atoms, 4 k-points, cell with vacuum) on 4 vCPUs (AMD EPYC), summing to 99 s.", "r²SCAN+rVV10 single point with band energies, 3 runs (cell with vacuum): from 29 s (42 atoms, 9 k-points, bands at 16 k-points) to 53 s (56 atoms, 6 k-points, bands at 14 k-points) on 16 vCPUs (AMD EPYC), summing to 1.9 min.", "r²SCAN+rVV10 single point with band energies, 2 runs (7 atoms, bands at 1 k-point): 6 s (45 k-points) and 7 s (64 k-points) on 4 vCPUs (AMD EPYC).", "HSE06 single point (7 atoms, 64 k-points): 17 s on 16 vCPUs (AMD EPYC).", "HSE06 single point, 3 runs (4 k-points, cell with vacuum): from 47 s (28 atoms) to 83 s (42 atoms) on 16 vCPUs (AMD EPYC), summing to 3.0 min.", "Together these used 4.3 vCPU-hours.", "These runs were for 3 cuts of its faces together."]}}